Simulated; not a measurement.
{"formula": "BaSrNb4O12", "space_group": "P4/mmm", "property": "orbital make-up of the electronic states", "method": {"name": "r²SCAN, with Löwdin's projections of the states", "program": "our DFT code", "known_error": "In our tests on 61 crystals, our DFT code and VASP agreed within 0.05 eV on a centre and 1 point on a share nine times in ten, but another choice of orbitals often changes a share by 10 to 60% of itself, and typically moves a centre by 0.1 eV, or by 0.3 for an early metal's d and 0.7 for a metal's p."}, "notes": ["Our DFT code projects the states on free atoms' orbitals, made orthogonal by Löwdin's method, and our own script averages over energy, so counts and shares are approximate.", "A shell's centre is the mean energy of the middle 80% of its filled states, over all its element's atoms, and its marks are the means around their 10% and 90% points. Its count includes its share of the bonds, so a formally empty shell has one too.", "What a shell has below the lowest energy that is counted, as in the 2s bands of N, O and F, is left out, so its count can be short.", "Energies are from the valence-band top, and states are counted down to −12 eV, or −17 for Ba 5p. A shell may have gaps between its marks, so its centre is a mean and needn't be a level. Weight in a distant band can pull a mark far out, and the centre too.", "The shares of the highest filled and the lowest empty state are means over any states that are degenerate with them. Those within 0.3 eV can differ, since a flatter band nearby can outweigh that state.", "The rest of the states lies in shells that aren't named, such as most elements' outer s, or in no orbital, as between the atoms. Most metals' empty p shells aren't projected on, so their neighbours' counts and shares take in part of that weight.", "The empty d shells of Ba and Sr are projected on for the shares, and not for the counts.", "The d shells of Ba and Sr are wide enough to take in part of the neighbours' states, so their weight in the filled states can be too high.", "These states are calculated without spin–orbit coupling, which would split Ba 5p.", "The remaining notes are on the crystal's structure and ground state.", "The gap in r²SCAN is typically 20 to 30% too narrow, by our tests."], "values": {"filled_shells": {"Ba 5p": {"electrons_per_atom": 5.9, "centre_eV": -10.36, "lower_mark_eV": -10.5, "upper_mark_eV": -8.1}, "Nb 4d": {"electrons_per_atom": 2.5, "centre_eV": -3.74, "lower_mark_eV": -5.3, "upper_mark_eV": -2.2}, "O 2p": {"electrons_per_atom": 4.9, "centre_eV": -2.32, "lower_mark_eV": -4.6, "upper_mark_eV": -0.6}}, "shares_within_0.3_eV_of_the_valence_band_top_percent": {"O 2p": 99, "the rest": 1}, "shares_within_0.3_eV_of_the_conduction_band_bottom_percent": {"Nb 4d": 94, "O 2p": 4, "Ba 5d": 1, "Sr 4d": 1, "the rest": 1}, "shares_of_the_highest_filled_state_percent": {"O 2p": 99}, "shares_of_the_lowest_empty_state_percent": {"Nb 4d": 96, "Ba 5d": 2, "Sr 4d": 1}}, "structure": {"cell": {"a": 5.622, "c": 7.949}, "sites": [["Ba", "1a", 0, 0, 0], ["Sr", "1d", 0.5, 0.5, 0.5], ["Nb", "4i", 0, 0.5, 0.252], ["O", "2e", 0, 0.5, 0.5], ["O", "2f", 0, 0.5, 0], ["O", "8r", 0.2518, 0.2518, 0.2546]], "relaxed_in": "r²SCAN", "starting_structure": "a calculated one from the Materials Project"}, "ground_state": {"method": "r²SCAN", "program": "our DFT code", "energy_above_hull_meV_per_atom": 86, "magnetic_order": "none"}, "notes_on_the_results": {"notes": ["The highest energy at which Ba 5p holds most of the states is −10.13 eV, and the next band begins 4.45 eV above that."]}, "run_times": {"this_property": ["Our DFT code, r²SCAN single point with density of states, 2 runs (18 atoms, 100 k-points, 700-point k-mesh for the density of states): 12 to 19 s each on 16 vCPUs (AMD EPYC).", "Of these, the runs added for the analysis of the shells (methods run: r²SCAN) used 3.2 vCPU-minutes.", "Of these, the runs added for the analysis of the band edges (methods run: r²SCAN) used 5.1 vCPU-minutes.", "A calculation may also rest on runs that weren't added for it."]}}